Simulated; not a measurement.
{"series": "Capture at the levels of Mg_Si–Sn_Si in α-quartz SiO₂", "what_changes": "the charge", "about": "These values are gathered from the members' own records, and the series may have further members that aren't given here. A pair of members is compared in the methods that have both. The methods disagree on it if two put it in opposite orders, each by more than any stated margin, and it's otherwise too close to tell if one is within that margin. Signs are counted likewise. A percentage is null where the mean size is within the margin. Agreement between methods doesn't show that they're right.", "quantities": [{"quantity": "the level above the valence band, in eV", "methods_and_checks": ["DFT, in supercells of 120 to 224 sites, with the screened hybrid HSE06, r²SCAN with 1/ε∞ of exact exchange (DD-r²SCAN), the middle-range hybrid HISS and plain r²SCAN. Each has its own band edges and its own curves, along the line between the two charges' minima. A small v is a vacancy. HSE06's levels passed their lab check, missing 55 measured ones, mostly in Si, Ge and GaN, by 0.13 eV on average (10% of the gap), while HISS's and r²SCAN's failed it. HSE06's differences within a host missed by 0.14 eV, nearly their own mean size, its only three in oxides were about 0.4 eV too shallow, and no gate oxide or silicon nitride was checked."], "members": [{"member": "(+1/0)", "note": "Its own record has further notes. In Mg_Si–Sn_Si(+1), Mg has left its site. In Mg_Si–Sn_Si(0), Mg has left its site. Its +1 is a form that was reached from a neighbouring charge, 1.53 eV (20% of the gap) under the search's, and other members may have such a form uncounted. The search for starts, in HSE06 or r²SCAN, met a state well under its own lowest Mg_Si–Sn_Si(+1), at this charge or another, in which the host had rearranged further or another defect had formed. That state wasn't taken as a start.", "HSE06": 1.61, "DD-r²SCAN": 3.22, "HISS": 2.18, "r²SCAN": 0.78}, {"member": "(0/-1)", "note": "Its own record has further notes. In Mg_Si–Sn_Si(0), Mg has left its site.", "HSE06": 3.25, "r²SCAN": 2.14}, {"member": "(-1/-2)", "note": "Its own record has further notes.", "HSE06": 3.35, "r²SCAN": 2.6}], "agreement": {"margin": 0.03, "all methods": {"on_each_member's_sign": {"agree": 3, "disagree": 0}, "on_each_pair's_order": {"agree": 3, "disagree": 0}}, "r²SCAN against HSE06": {"on_each_member's_sign": {"agree": 3, "disagree": 0}, "on_each_pair's_order": {"agree": 3, "disagree": 0}, "mean_difference": -0.897, "mean_absolute_difference_as_percent_of_the_mean_size": 32.8, "mean_absolute_difference_in_changes_between_members_as_percent_of_their_mean_size": 20.7}}}, {"quantity": "the mean of the two charges' relaxation energies, in eV", "methods_and_checks": ["DFT, in supercells of 120 to 224 sites, with the screened hybrid HSE06, r²SCAN with 1/ε∞ of exact exchange (DD-r²SCAN), the middle-range hybrid HISS and plain r²SCAN. Each has its own band edges and its own curves, along the line between the two charges' minima. A small v is a vacancy. These missed their lab check: 20 in HSE06, mostly in GaN, were too large by 0.17 eV on average (53% of their mean), as an offset and not a factor, though changes within a host were good to 28%."], "members": [{"member": "(+1/0)", "note": "Its own record has further notes. In Mg_Si–Sn_Si(+1), Mg has left its site. In Mg_Si–Sn_Si(0), Mg has left its site. Its +1 is a form that was reached from a neighbouring charge, 1.53 eV (20% of the gap) under the search's, and other members may have such a form uncounted. r²SCAN's rests on an extended curve.", "HSE06": 1.77, "DD-r²SCAN": 2.07, "HISS": 2.01, "r²SCAN": 1.44}, {"member": "(0/-1)", "note": "Its own record has further notes. In Mg_Si–Sn_Si(0), Mg has left its site.", "HSE06": 3.5, "r²SCAN": 2.95}, {"member": "(-1/-2)", "note": "Its own record has further notes.", "HSE06": 1.41, "r²SCAN": 1.18}], "agreement": {"margin": 0.03, "all methods": {"on_each_member's_sign": {"agree": 3, "disagree": 0}, "on_each_pair's_order": {"agree": 3, "disagree": 0}}, "r²SCAN against HSE06": {"on_each_member's_sign": {"agree": 3, "disagree": 0}, "on_each_pair's_order": {"agree": 3, "disagree": 0}, "mean_difference": -0.37, "mean_absolute_difference_as_percent_of_the_mean_size": 16.6, "mean_absolute_difference_in_changes_between_members_as_percent_of_their_mean_size": 15.3}}}, {"quantity": "the classical barrier to capturing an electron, in eV, where the level is in the gap and the curves give one under 2.5", "methods_and_checks": ["DFT, in supercells of 120 to 224 sites, with the screened hybrid HSE06, r²SCAN with 1/ε∞ of exact exchange (DD-r²SCAN), the middle-range hybrid HISS and plain r²SCAN. Each has its own band edges and its own curves, along the line between the two charges' minima. A small v is a vacancy. These missed their lab check: half of 16 in HSE06 were 0.12 to 2.3 eV where the measured activation energy is under 0.09, so a high one doesn't show that the real capture is slow."], "members": [{"member": "(+1/0)", "note": "Its own record has further notes. In Mg_Si–Sn_Si(+1), Mg has left its site. In Mg_Si–Sn_Si(0), Mg has left its site. Its +1 is a form that was reached from a neighbouring charge, 1.53 eV (20% of the gap) under the search's, and other members may have such a form uncounted. HSE06's is over 2.5."}, {"member": "(0/-1)", "note": "Its own record has further notes. In Mg_Si–Sn_Si(0), Mg has left its site. In HSE06 and r²SCAN the carrier moves to other atoms on the way to the conduction band, and the curves follow it."}, {"member": "(-1/-2)", "note": "Its own record has further notes.", "HSE06": 0.94, "r²SCAN": 0.84}]}, {"quantity": "the classical barrier to capturing a hole, in eV, where the level is in the gap and the curves give one under 2.5", "methods_and_checks": ["DFT, in supercells of 120 to 224 sites, with the screened hybrid HSE06, r²SCAN with 1/ε∞ of exact exchange (DD-r²SCAN), the middle-range hybrid HISS and plain r²SCAN. Each has its own band edges and its own curves, along the line between the two charges' minima. A small v is a vacancy. These missed their lab check: half of 16 in HSE06 were 0.12 to 2.3 eV where the measured activation energy is under 0.09, so a high one doesn't show that the real capture is slow."], "members": [{"member": "(+1/0)", "note": "Its own record has further notes. In Mg_Si–Sn_Si(+1), Mg has left its site. In Mg_Si–Sn_Si(0), Mg has left its site. Its +1 is a form that was reached from a neighbouring charge, 1.53 eV (20% of the gap) under the search's, and other members may have such a form uncounted. HSE06's, DD-r²SCAN's, HISS's and r²SCAN's rest on an extended curve.", "HSE06": 0.0, "HISS": 0.0, "r²SCAN": 0.05}, {"member": "(0/-1)", "note": "Its own record has further notes. In Mg_Si–Sn_Si(0), Mg has left its site.", "HSE06": 0.0, "r²SCAN": 0.0}, {"member": "(-1/-2)", "note": "Its own record has further notes. HSE06's is not found, as the level stops moving."}]}]}